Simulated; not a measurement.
{"step": "CoCl2* → CoCl* + Cl*", "covered_by": "C2H5*, 5 in the cell, or 5.5 a nm²", "face": "CoAl(110)", "about": "Part of a network of reactions for the thermal atomic layer deposition of CoAl on itself. The slab was cut from the crystal at rev-vdW-DF2's lattice (a = 2.839 Å), and is 6.2 Å thick, with its lowest 50% of atoms held and Al and Co outermost. It's the face that NiAl and RhAl have lowest in rev-vdW-DF2, and its surface energy is 5% above that of CoAl's own lowest, (210), at the middle of the film's range of chemical potentials. In rev-vdW-DF2's tests of this slab with Cl, CO and an adatom, a finer k-mesh than the energies' moved an energy of adsorption by up to 0.02 eV (0.8%), a wider cell (where the site was the same) by 0.006 eV (0.3%), and more held layers by 0.04 eV (1.9%), where the percentages are of those energies' mean size. The clean slab has no moment in rev-vdW-DF2, but r²SCAN+rVV10 has a magnetic state that is 41 meV an atom lower, which isn't used.", "method": "Plane-wave PAW DFT in our DFT code. rev-vdW-DF2 made the structures and vibrations, from starts that learned potentials proposed, and r²SCAN+rVV10, optB88-vdW and RPBE are single points on those structures. optB88-vdW is close kin to rev-vdW-DF2, so their agreement shows little. RPBE has no dispersion, so it binds large fragments too weakly, to the slab and to each other. A star marks what is adsorbed. Energies are electronic, with no zero-point energy unless they say so. PET-MAD ran with D3 dispersion. The slab is Al32Co32, with its lowest 32 atoms held, in a cell of 0.91 nm² by 22.5 Å, with a dipole correction. Its k-mesh is 2×2 shifted for structures and 3×3 shifted for energies, which are extrapolated from a Gaussian smearing of 0.2 eV. Each energy had a search for lower electronic states. rev-vdW-DF2's also tested for a magnet, and the other methods have spin only where it found one. In a bond or a structure the slab's atoms are marked (s) and the layer's (l), and z is from the slab's highest atom under the layer alone. Atoms count as bonded within 1.22 times the sum of their covalent radii plus 0.1 Å, and hollows of different stacking aren't told apart. Wavenumbers are with the slab held still, so by the reduced mass the stretch of a bond to one of its atoms is too low, by up to about half where that atom is much the lighter. The layer is held still too, so the stretch of a heavy atom's bond to one of its light atoms can be several times too low. The layer's copies are spectators, and whatever the equation names is added to them. Every structure has that same count, which stay whole on the slab but are arranged anew, and its energy is taken against the layer alone, as its own search arranged it, which needn't be the lowest way. What is added can squeeze the spectators into the rest of a small cell, which can cost more than on a wide face at this coverage. Only a metal atom that is added, bare or in a complex, may bond to spectators, and not if one of its ligands is their like. Any other bond to one counts as another species, and so as another step. Whether such a layer would form, or last at a process's temperature, isn't tested here. Each reactant and product is at its lowest found, in a cell of its own with the whole layer. But CoCl2* was sought by landing the free molecule, so a lower form may lie behind a barrier. A path may pass through such a form, and the values still count from the given one.", "the_layer_alone_in_rev-vdW-DF2": {"copies_by_their_bonds": {"C to 1 Al and 2 Co; H to 1 Co": 3, "C to 1 Co": 1, "C to 1 Al and 1 Co": 1}}, "search": "The learned potential PET-MAD began 18 scans and 40 guesses with the bonds half made, tried tops in 64 further arrangements of the spectators, and refined the lowest. DFT tried 3 of its lowest paths, and a lower one may exist. Moves between sites, of the spectators too, are taken to be faster than the step.", "known_errors": ["Against 15 barriers of small molecules on Ru, Rh, Ir and NiAl, derived from measurements (three are those of functionals that match molecular beams, one of them RPBE), the mean absolute error was 0.41 eV (46% of the mean size) in rev-vdW-DF2, 0.50 (55%) in r²SCAN+rVV10, 0.35 (39%) in optB88-vdW and 0.16 (18%) in RPBE. On average rev-vdW-DF2 put the 7 from the gas 0.56 eV (77%) too low, the 5 splittings on the surface 0.29 eV (31%) too low and the 3 recombinations 0.28 eV (22%) too high. In rev-vdW-DF2, 29 differences between them of over 0.2 eV (0.87 on average) were 58% off, and 86% had the right sign. So rev-vdW-DF2 missed our pass mark (0.2 eV and 25%, with differences under 50% off and 85% right in sign). RPBE met it. Trends between faces are barely tested. No measured case had a halogen, a precursor or a large ligand, or was on Mo or a silicide.", "In all 26 whole reactions that were checked against tabulated enthalpies (of metal halides, carbonyls and RuO₄), all four methods put the way from the gaseous precursor to the film too far uphill, by a mean 1.6 to 1.9 eV a molecule (47% to 57% of the mean size). Their spread doesn't show this error, and how it's shared among the steps is unknown.", "That check is of clean faces. Among spectators only two values were checked, water's binding among O on Ru and CO's barrier to burning among O on Rh (with 0.44 of a layer, against the measured 0.5), and the mean absolute error was 0.18 eV (20% of the mean size) in rev-vdW-DF2, 0.33 (37%) in r²SCAN+rVV10, 0.18 (21%) in optB88-vdW and 0.27 (30%) in RPBE. These are too few for a pass.", "A lower arrangement may exist. A fragment that is no step's reactant has seldom had such a start.", "Of 161 random states and tops on covered faces, a search twice as long from another seed found one lower by over 0.1 eV for 29 (18%), by 1.12 eV at most, and only a higher one for 25. It found one for 1 of the 2 that had none.", "In 14 random cases with no spin in the narrower cells, VASP's r²SCAN+rVV10 gave the saddles' heights over their two ends within 0.008 eV of this program's on average (1.0% of their mean size), and 0.04 eV at worst."], "outcome": "The top is a saddle that was converged on DFT's forces, with a negative curvature along its mode. DFT relaxations from its two sides gave the structures before and after it. Those could stop at 0.05 eV/Å, so either may be a shelf and no true minimum.", "top_above_the_reactants_eV": {"covered": {"rev-vdW-DF2": 0.05, "optB88-vdW": 0.04, "RPBE": -0.16}, "clean": {"rev-vdW-DF2": 0.06, "optB88-vdW": 0.02, "RPBE": -0.19}}, "top_above_the_free_molecule_eV": {"covered": {"rev-vdW-DF2": -1.81, "optB88-vdW": -1.86, "RPBE": -0.22, "range": "1.64 eV, 126% of their mean size (0.05 eV without RPBE)", "signs": "agree"}, "clean": {"rev-vdW-DF2": -2.99, "optB88-vdW": -2.92, "RPBE": -1.96}}, "top_above_the_products_eV": {"covered": {"rev-vdW-DF2": 1.18, "optB88-vdW": 1.12, "RPBE": 0.83}, "clean": {"rev-vdW-DF2": 0.59, "r²SCAN+rVV10": 0.67, "optB88-vdW": 0.57, "RPBE": 0.61}}, "reaction_energy_eV": {"covered": {"rev-vdW-DF2": -1.13, "r²SCAN+rVV10": -1.05, "optB88-vdW": -1.08, "RPBE": -0.99, "range": "0.14 eV, 13% of their mean size (0.08 eV without RPBE)", "signs": "agree"}, "clean": {"rev-vdW-DF2": -0.54, "optB88-vdW": -0.54, "RPBE": -0.81}}, "rise_of_the_top_from_the_clean_face_eV": {"rev-vdW-DF2": 1.18, "optB88-vdW": 1.06, "RPBE": 1.74, "signs": "agree"}, "entrance": "PET-MAD pressed the molecule through the layer onto the slab and lifted it off in several ways, and DFT relaxed only the highest point of the lowest one or two, with the height of its centre held and springs that keep its bonds from stretching far, which can raise it. A point whose layer then moved by over 0.8 Å is passed over, so the easiest way in may be lower. It lay 5.5 Å from the slab, and at -0.21 eV against the free molecule in rev-vdW-DF2. So no clear barrier over the gas was seen, but the potential may hide one further in. The layer moved by up to 0.6 Å in that relaxation, so a point further in may lie higher.", "rates": {"about": "By transition-state theory, at kT/h over the highest in free energy of the top and the two sides, with no tunnelling, diffusion or count of equivalent paths. Where two fragments meet, a constant is per site, and is to be multiplied by both coverages. The adsorbate's atoms vibrate harmonically on a rigid slab, with imaginary modes and those under 50 cm⁻¹ raised to that, which understates the entropy of what is loosely bound. They leave out the layer's own vibrations and the entropy of its arrangements.", "°C": [200, 300, 400], "forward": {"rev-vdW-DF2_zero_point_change_to_the_top_eV": -0.01, "rev-vdW-DF2_prefactor_over_the_top_at_300_°C_per_s": "3.3e+12", "log10_rate_constant_per_s": {"rev-vdW-DF2": [12.1, 12.2, 12.2], "r²SCAN+rVV10": [11.6, 11.8, 11.9], "optB88-vdW": [12.2, 12.2, 12.3], "RPBE": [13.0, 13.1, 13.1], "range": [1.4, 1.3, 1.2], "range_without_RPBE": [0.6, 0.4, 0.4]}}, "backward": {"rev-vdW-DF2_zero_point_change_to_the_top_eV": -0.03, "rev-vdW-DF2_prefactor_over_the_top_at_300_°C_per_s": "1.7e+13", "log10_rate_constant_per_s": {"rev-vdW-DF2": [0.9, 3.1, 4.6], "r²SCAN+rVV10": [1.3, 3.4, 4.9], "optB88-vdW": [1.5, 3.6, 5.1], "RPBE": [3.3, 5.3, 6.6], "range": [2.4, 2.2, 2.0], "range_without_RPBE": [0.6, 0.5, 0.5]}}, "from_the_gas": {"about": "Of an ideal gas that is trapped at every collision, and then either leaves or takes this step, on 15 sites a nm². It assumes a free way to where the path begins, which may be a ready hole in the layer, so the real chance may be orders of magnitude lower.", "collisions_per_site_and_s_at_10_Pa": [7100.0, 6400.0, 5900.0], "log10_chance_per_collision_if_the_way_in_is_free": {"rev-vdW-DF2": [0.0, 0.0, 0.0], "optB88-vdW": [0.0, 0.0, 0.0], "RPBE": [-4.6, -4.4, -4.3], "range": [4.6, 4.4, 4.3], "range_without_RPBE": [0.0, 0.0, 0.0]}}}, "in_rev-vdW-DF2": {"apart": {"CoCl2*": "Co to 2 Al and 1 Co; Cl to 1 Co", "CoCl*": "Co to 2 Al and 2 Co; Cl to 1 Co; Co to a spectator's C (×2); Co to a spectator's H", "Cl*": "Cl to 1 Al and 2 Co"}, "along_the_path": {"before": {"eV_against_the_top_on_the_structures_mesh": -0.02, "parting_Co1–Cl2_Å": 2.42, "bonded": "Co to 2 Al and 1 Co; Cl to 1 Al and 1 Co"}, "top": {"eV_against_the_top_on_the_structures_mesh": 0.0, "parting_Co1–Cl2_Å": 2.71, "bonded": "Co to 2 Al and 2 Co; Cl to 2 Al and 1 Co"}, "after": {"eV_against_the_top_on_the_structures_mesh": -0.28, "parting_Co1–Cl2_Å": 3.42, "bonded": "Co to 2 Al and 1 Co; Cl to 2 Al and 1 Co; Co to a spectator's C"}}, "at_the_top": {"bonds_to_the_slab_Å": {"Co1–Al(s)": [2.33, 2.41], "Co1–Co(s)": [2.35, 2.75], "Cl2–Co(s)": [2.3], "Cl2–Al(s)": [2.46, 2.78]}, "own_bonds_Å": {"Co1–Cl3": 2.17}, "bader_charge_e": -1.42, "bader_charges_e": {"Co1": -0.17, "Cl2": -0.68, "Cl3": -0.58}, "work_function_eV": {"the_layer_alone": 3.8, "with_it": 4.81}, "moment_of_the_cell_μB": 2.49, "wavenumbers_cm-1": "49 68 104 124 131 163 175 232 363", "to_the_nearest_spectators_Å": ["Co1–H(l) 2.59", "Co1–H(l) 2.67", "Cl2–H(l) 2.68"], "structure_Å": "Co1 0.00 0.00 1.66; Cl2 2.11 -1.69 1.90; Cl3 -0.30 -0.34 3.78; Al(s) -1.13 -0.98 -0.13; Al(s) 0.68 1.58 -0.04; Co(s) -1.78 1.40 0.09; Co(s) 1.34 -0.82 -0.09; Al(s) 3.87 -0.86 -0.08; Al(s) 2.16 -3.16 -0.07; H(l) 1.74 1.84 2.22; H(l) -2.28 -1.30 2.16; H(l) 0.43 -3.46 3.01"}}, "notes": ["The clean face's top is no saddle.", "Where a top lies below the reactants or the products, the barrier is only the rise to the higher of those."], "doubts": ["Some of these results are doubtful; see the notes after them."], "notes_on_the_results": {"doubts": ["CoCl2* has a moment, but r²SCAN+rVV10 would make the whole slab a magnet. So that method ran without spin, and its energy includes rev-vdW-DF2's change with spin, of -0.13 eV.", "CoCl2* on the clean face has a moment, but r²SCAN+rVV10 would make the whole slab a magnet. So that method ran without spin, and its energy includes rev-vdW-DF2's change with spin, of -0.02 eV.", "On PET-MAD 13 of 112 starts of CoCl2* on the clean face broke up, so it may split as it lands. Its state is only the lowest that stayed whole.", "CoCl* has a moment, but r²SCAN+rVV10 would make the whole slab a magnet. So that method ran without spin, and its energy includes rev-vdW-DF2's change with spin, of -0.05 eV.", "CoCl* had the program's warning on its electronic state: unconfirmed state.", "CoCl* on the clean face has a moment, but r²SCAN+rVV10 would make the whole slab a magnet. So that method ran without spin, and its energy includes rev-vdW-DF2's change with spin, of -0.49 eV.", "CoCl* on the clean face had the program's warning on its electronic state: lower energy magnetic state.", "On a rigid slab the saddle has no imaginary mode, so its lowest one is left out of the rates.", "The top has a moment, but r²SCAN+rVV10 would make the whole slab a magnet. So that method ran without spin, and its energy includes rev-vdW-DF2's change with spin, of -0.36 eV.", "The clean face's top has a moment, but r²SCAN+rVV10 would make the whole slab a magnet. So that method ran without spin, and its energy includes rev-vdW-DF2's change with spin, of -0.46 eV."]}, "run_times": ["a search for a fragment's layers with the learned potential PET-MAD (134 atoms): 3,899 s on 16 vCPUs (AMD EPYC).", "anneals by molecular dynamics, and relaxations with a learned potential, and not DFT (99 atoms): 105 s on one shared H100.", "relaxations with a learned potential, and not DFT (99 atoms): 2 s on one shared H100.", "rev-vdW-DF2 relaxation of a slab in our DFT code, 5 runs (99 atoms): 65 to 170 s each on 16 vCPUs (AMD EPYC, Intel Xeon).", "rev-vdW-DF2 single point on a slab in our DFT code, with a search for lower electronic states, 4 runs (99 to 102 atoms): 21 to 1,463 s each on 16 vCPUs (AMD EPYC, Intel Xeon).", "a search for a fragment's poses with the learned potential PET-MAD (67 atoms): 398 s on 16 vCPUs (Intel Xeon).", "a search for a step's saddles with the learned potential PET-MAD, 2 runs (67 to 102 atoms): 586 to 1,403 s each on 16 vCPUs (AMD EPYC).", "a search for a fragment's poses among spectators with the learned potential PET-MAD (102 atoms): 1,381 s on 16 vCPUs (Intel Xeon).", "rev-vdW-DF2 search for a saddle and its ends in our DFT code, with the learned potential PET-MAD choosing the steps (102 atoms): 1,150 s on 16 vCPUs (AMD EPYC).", "r²SCAN+rVV10 single point on a slab in our DFT code, with a search for lower electronic states, 2 runs (99 to 102 atoms): 80 to 132 s each on 16 vCPUs (AMD EPYC, Intel Xeon).", "optB88-vdW single point on a slab in our DFT code, with a search for lower electronic states (99 atoms): 58 s on 16 vCPUs (Intel Xeon).", "RPBE single point on a slab in our DFT code, with a search for lower electronic states (99 atoms): 42 s on 16 vCPUs (Intel Xeon).", "rev-vdW-DF2 single point on a slab in our DFT code, with a search for lower electronic states (102 atoms): 573 s on 32 vCPUs (Intel Xeon).", "optB88-vdW single point on a slab in our DFT code, with a search for lower electronic states (102 atoms): 325 s on 32 vCPUs (Intel Xeon).", "RPBE single point on a slab in our DFT code, with a search for lower electronic states (102 atoms): 116 s on 32 vCPUs (AMD EPYC).", "rev-vdW-DF2 force constants of an adsorbate by finite differences in our DFT code (102 atoms): 534 s on 16 vCPUs (Intel Xeon)."]}